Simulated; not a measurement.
{"formula": "LaCoNi", "space_group": "P-6m2", "property": "magnetic ordering temperature, exchange couplings and magnons", "method": {"name": "r²SCAN linear response, with a classical Monte Carlo", "program": "The DFT code and UppASD 6.0.2"}, "notes": ["The spins are turned slightly, with all the electrons free to relax, and the energy is mapped on E = −Σ J e·e over pairs of unit vectors, so a positive J favours parallel spins.", "The model leaves out anisotropy, which can hold a collinear order against a small gain.", "The Curie–Weiss temperature is much rougher than an ordering temperature, and can have the wrong sign where couplings compete.", "A coupling's neighbours are the number of such pairs that an atom of its first site has, on average.", "The remaining notes are on the crystal's structure and ground state.", "r²SCAN puts the magnetic metals Cr, Fe and Co too low in energy beside many of their compounds, so one that has been made can seem unstable, most of all where that element is among its competing phases.", "r²SCAN can give a metal moments that are too large, or that the real one lacks, and can choose the wrong order."], "caution": "Some of these results are doubtful; see the notes after them.", "structure": {"cell": {"a": 4.057, "c": 4.082}, "sites": [["La", "1a", 0, 0, 0], ["Co", "1d", "1/3", "2/3", 0.5], ["Ni", "1f", "2/3", "1/3", 0.5]], "relaxed_in": "r²SCAN", "starting_structure": "a calculated one from the Alexandria database"}, "values": {"neel_temperature_K": null, "mean_field_temperature_K": null, "curie_weiss_temperature_K": -223, "model_keeps_the_order": false, "magnon_bandwidth_meV": null, "mean_spins_with_what_they_induce_μB": {"Co": 1.06}, "chief_couplings": [{"pair": "Co–Co", "distance_Å": 4.06, "neighbours": 4, "spins": "opposed", "J_meV": -29.0}, {"pair": "Co–Co", "distance_Å": 4.06, "neighbours": 2, "spins": "parallel", "J_meV": 8.2}, {"pair": "Co–Co", "distance_Å": 4.08, "neighbours": 2, "spins": "parallel", "J_meV": 28.1}, {"pair": "Co–Co", "distance_Å": 5.76, "neighbours": 4, "spins": "parallel", "J_meV": -2.2}, {"pair": "Co–Co", "distance_Å": 5.76, "neighbours": 8, "spins": "opposed", "J_meV": -1.6}, {"pair": "Co–Co", "distance_Å": 7.03, "neighbours": 2, "spins": "parallel", "J_meV": -2.6}, {"pair": "Co–Co", "distance_Å": 7.03, "neighbours": 4, "spins": "opposed", "J_meV": -0.4}, {"pair": "Co–Co", "distance_Å": 8.12, "neighbours": 2, "spins": "parallel", "J_meV": 3.7}, {"pair": "Co–Co", "distance_Å": 8.12, "neighbours": 4, "spins": "parallel", "J_meV": 0.8}, {"pair": "Co–Co", "distance_Å": 8.12, "neighbours": 12, "spins": "67% opposed", "J_meV": -0.5}, {"pair": "Co–Co", "distance_Å": 8.16, "neighbours": 2, "spins": "parallel", "J_meV": 2.7}]}, "ground_state": {"method": "r²SCAN", "program": "dft", "energy_above_hull_meV_per_atom": 128, "magnetic_order": "antiferromagnetic"}, "notes_on_the_results": {"notes": ["With all its spins parallel, the crystal lies 34 meV per spin above this order in r²SCAN, which is far less than in the model. So its spins don't follow the model, and none of these values can be relied on.", "In this calculation it is a metal. The moment on Ni (0.18 μB) counts as induced, and not as a spin. Induced moments are by Hirshfeld's partitioning.", "All of one atom's couplings add up to: Co +208 meV. In such a sum each counts as positive where it favours this order. The model fades them out between 12 and 24 Å, and each sum is of the faded ones, though the chief couplings are given whole. Pairs that the crystal's symmetry relates have different couplings in this order, which no Heisenberg model on a rigid lattice would give. One cause may be that the order strains the cell, so that the pairs' lengths differ from those listed by up to 0.08 Å. The couplings are therefore averaged for all but the magnons, and then add up to: Co +110 meV. In the model, parallel spins lie 84 meV per spin above this order, with the structure held.", "Cooled in UppASD, the model ends in a spiral or canted state, 3.5 meV per spin below this order. That gain is 6.0% of the cooled state's energy. In that state the Co–Co pairs at 4.06 Å that are parallel in this order have a mean cosine of −0.50, and the Co–Co pairs at 4.06 Å that are opposed in this order have a mean cosine of −0.50.", "In a classical Monte Carlo (UppASD) the cooled state orders at 244 K, against 452 K in mean field. Since that state isn't the collinear order that was calculated, neither of its temperatures is given as a value. Couplings from small turns may not hold so far from the calculated order, so they suggest only that turning some spins would lower it. Moments this small change their size as they turn, which the model leaves out, so the temperatures may be wrong by a factor of two or more.", "The response is on a k-mesh of 768 points, with a smearing of 0.1 eV.", "A metal's distant couplings converge slowly. In our test on 142 metals of up to 16 atoms, by the force theorem, a k-mesh 1.5 times as fine, with the couplings faded out by 36 Å, changed the mean-field temperature by a median 1%. It changed those stiffnesses and magnon speeds that we would give as values by a median 3%, and one in ten by over 14%, and it reversed the order's stability against small turns in 9 of the metals.", "The remaining notes are on the crystal's structure and ground state.", "Another structure of this formula, one from Alexandria in space group Imma, lies 50 meV per atom below the crystal.", "In its magnetic order, a distortion strains the crystal by up to 1.0% and shifts atoms by up to 0.03 Å, which is averaged out in the structure that is given."]}, "run_times": {"this_property": ["r²SCAN single point (6 atoms, 144 k-points, spin-polarised, light settings): 18 s on 4 vCPUs (Intel Xeon).", "r²SCAN single point with exchange couplings (6 atoms, 768 k-points, spin-polarised): 14 min on 8 vCPUs (Intel Xeon).", "UppASD, classical Heisenberg Monte Carlo temperature scan with the model's ground state and spin waves (2 spins and 974 couplings per cell, supercells of some thousands of spins): 9.5 min on 2 vCPUs (AMD EPYC).", "Together these used 2.2 vCPU-hours."]}}